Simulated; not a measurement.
{"series": "Conductors on both sides of 4 atomic planes of Re(0001)", "what_changes": "the conductor, and with it the match of the lattices", "about": "These values are gathered from the members' own records, and the series may have further members that aren't given here. A pair of members is compared in the methods that have both. The methods disagree on it if two put it in opposite orders, each by more than any stated margin, and it's otherwise too close to tell if one is within that margin. Signs are counted likewise. A percentage is null where the mean size is within the margin. Agreement between methods doesn't show that they're right.", "quantities": [{"quantity": "the specific resistance at 300 K, in fΩ m²", "methods_and_checks": ["Landauer transmission at zero bias between perfect leads, by plane-wave DFT, with every method on one structure. The value is 1/G − (1/G₁ + 1/G₂)/2, where G₁ and G₂ are the ballistic conductances of the two leads alone. This method missed its lab check. On sharp joins of 27 pairs of elemental metals, the main method differed from the resistances measured in cold, mostly sputtered multilayers by a factor of 1.8 on average, with 16 too high, and several off by over threefold. A magnet counted by a quarter of the sum of its two spins' resistances. Without the 4 pairs that mix most in those samples the mean factor was 1.6. Where two pairs' measurements differ by over 75%, it ordered them rightly 83% of the time. Through a layer of h-BN it was many orders of magnitude under the one measurement, whose transferred sheet may not have been in clean contact. We found no usable measurement for a conducting liner, a residue or a compound's join."], "members": [{"member": "Cu(111)", "note": "16:13:16 cells of Cu:Re:Cu, with their closest rows 14° apart and strains of up to 1.1%. Other forms, in r²SCAN: 2.36 (0.01 J/m² higher).", "r²SCAN": 2.4, "PBEsol": 2.28, "LAK": 2.63}, {"member": "Ir(111)", "note": "4:4:4 cells of Ir:Re:Ir, with their closest rows 0° apart and strains of up to 1.0%.", "r²SCAN": 1.03, "PBEsol": 0.967, "LAK": 1.14, "PBEsol+SOC": 1.27}, {"member": "Mo(110)", "note": "14:15:14 cells of Mo:Re:Mo, with their closest rows 11° apart and strains of up to 0.9%. Other forms, in r²SCAN: 1.44 (0.01 J/m² higher).", "r²SCAN": 1.31, "PBEsol": 1.24, "LAK": 1.41}, {"member": "Rh(111)", "note": "4:4:4 cells of Rh:Re:Rh, with their closest rows 0° apart and strains of up to 1.7%.", "r²SCAN": 1.21, "PBEsol": 1.15, "LAK": 1.42}, {"member": "Ru(0001)", "note": "4:4:4 cells of Ru:Re:Ru, with their closest rows 0° apart and strains of up to 1.3%. Other forms, in r²SCAN: 0.808 (0.03 J/m² higher).", "r²SCAN": 0.485, "PBEsol": 0.439, "LAK": 0.613}], "agreement": {"margin": 0.02, "all methods": {"on_each_member's_sign": {"agree": 5, "disagree": 0}, "on_each_pair's_order": {"agree": 9, "disagree": 0, "too_close_to_tell": 1}}, "PBEsol against r²SCAN": {"on_each_member's_sign": {"agree": 5, "disagree": 0}, "on_each_pair's_order": {"agree": 10, "disagree": 0}, "mean_difference": -0.0718, "mean_absolute_difference_as_percent_of_the_mean_size": 5.6, "mean_absolute_difference_in_changes_between_members_as_percent_of_their_mean_size": 3.8}, "LAK against r²SCAN": {"on_each_member's_sign": {"agree": 5, "disagree": 0}, "on_each_pair's_order": {"agree": 9, "disagree": 0, "too_close_to_tell": 1}, "mean_difference": 0.156, "mean_absolute_difference_as_percent_of_the_mean_size": 12.1, "mean_absolute_difference_in_changes_between_members_as_percent_of_their_mean_size": 8.8}}}, {"quantity": "the work of adhesion (the least, where several interfaces were parted), in J/m²", "methods_and_checks": ["Plane-wave DFT, at 0 K, with the other methods as single points. Works of adhesion missed our lab check, on 12 similar pairs, nearly all with Cu. Clean cells at 0 K differed from the measurements, most of which were made hot, by 99% of their size on average (10 too high)."], "members": [{"member": "Cu(111)", "note": "16:13:16 cells of Cu:Re:Cu, with their closest rows 14° apart and strains of up to 1.1%.", "r²SCAN": 3.29, "PBEsol": 3.54, "RPBE": 2.59}, {"member": "Ir(111)", "note": "4:4:4 cells of Ir:Re:Ir, with their closest rows 0° apart and strains of up to 1.0%.", "r²SCAN": 6.12, "PBEsol": 6.46, "RPBE": 5.28}, {"member": "Mo(110)", "note": "14:15:14 cells of Mo:Re:Mo, with their closest rows 11° apart and strains of up to 0.9%.", "r²SCAN": 4.78, "PBEsol": 5.08, "RPBE": 4.13}, {"member": "Rh(111)", "note": "4:4:4 cells of Rh:Re:Rh, with their closest rows 0° apart and strains of up to 1.7%.", "r²SCAN": 5.64, "PBEsol": 6.04, "RPBE": 4.83}, {"member": "Ru(0001)", "note": "4:4:4 cells of Ru:Re:Ru, with their closest rows 0° apart and strains of up to 1.3%.", "r²SCAN": 5.98, "PBEsol": 6.33, "RPBE": 5.17}], "agreement": {"margin": 0.05, "all methods": {"on_each_member's_sign": {"agree": 5, "disagree": 0}, "on_each_pair's_order": {"agree": 10, "disagree": 0}}, "PBEsol against r²SCAN": {"on_each_member's_sign": {"agree": 5, "disagree": 0}, "on_each_pair's_order": {"agree": 10, "disagree": 0}, "mean_difference": 0.328, "mean_absolute_difference_as_percent_of_the_mean_size": 6.4, "mean_absolute_difference_in_changes_between_members_as_percent_of_their_mean_size": 5.1}, "RPBE against r²SCAN": {"on_each_member's_sign": {"agree": 5, "disagree": 0}, "on_each_pair's_order": {"agree": 10, "disagree": 0}, "mean_difference": -0.762, "mean_absolute_difference_as_percent_of_the_mean_size": 14.8, "mean_absolute_difference_in_changes_between_members_as_percent_of_their_mean_size": 7.1}}}]}